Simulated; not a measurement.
{"material": "amorphous B₅₇C₂₂H₂₁ at 1.436 g/cm³", "family": "covalent amorphous films", "design": {"base": "B", "second": "H", "second_percent": 21, "third": "C", "third_percent": 22, "fourth": null, "fourth_percent": 0, "packing": 60}, "nominal_atomic_percent": {"B": 57.0, "C": 22.0, "H": 21.0}, "method": "One cell of this glass, which learned potentials quenched from the melt and DFT then relaxed. One cell's values scatter about the glass's. Springs hindered gas molecules from forming while it was hot, and where there is Si they also hinder any O from bonding to C or H. The density is an input. So fast a quench leaves far more dangling bonds than a real film has, and the composition may really crystallise or unmix. VASP then calculated the cells in r²SCAN+rVV10 at one k-point, without spin. A cell counts as relaxed if no force is over 0.15 eV/Å. A learned potential proposes how the ions follow a strain or a field, and directions in which it slides are pinned. That can leave one cell's modulus a fifth too high. The moduli are Voigt's averages, an upper bound. Neighbours are counted within 0.4 Å of the sum of their covalent radii but not across four-membered rings, and their means are over the atoms other than hydrogen. The mean bond length averages each kind of bond's median, and leaves out bonds to hydrogen. The formation energy is from the elements' crystals and molecules, whose runs had their own cutoff and k-meshes, with no correction. The electrons' responses are plain r²SCAN's. The spectrum is of independent electrons on a finer mesh, with the empty bands raised by HSE06's shift. The index is at 633 nm, from ε∞ in a finite field, with that spectrum's dispersion. A defect's absorption can pull a cell's index below √ε∞.", "check_against_measurements": {"summary": "Against measurements on deposited films, at their measured densities, this method's mean error, and its root-mean-square error in a change, were: Young's modulus 15% high and 31% (9 cases, and 4 with no value); index 31% high and 76% (10 cases, and 7 with no value); dielectric constant κ 4% low and 23% (13 cases, and 1 with no value). Over amorphous materials of all sorts, they were 1% high and 2% for 50 bond lengths, and 1% high and 13% for 53 coordination numbers. The index did no better than predicting no change. No formation energy or thermal conductivity was compared.", "properties": {"Young's modulus": {"bar": "missed, with an error in a change of 31%, against a bar of 22% and 143% for predicting no change", "least_change_taken_as_resolved": "37%"}, "dielectric constant κ": {"bar": "missed, with an error in a change of 23%, against a bar of 15% and 40% for predicting no change", "least_change_taken_as_resolved": "27%"}, "mean bond length": {"bar": "missed, with an error in a change of 2.7% among films, against a bar of 2% and 22% for predicting no change", "least_change_taken_as_resolved": "4%"}, "mean coordination number": {"bar": "missed, with an error in a change of 13% (15% among films), against a bar of 10% and 69% for predicting no change", "least_change_taken_as_resolved": "17%"}}, "failed": {"refractive index": "an error in a change of 76%, against a bar of 3.5% and 18% for predicting no change"}}, "atoms_in_the_cell": {"B": 67, "C": 26, "H": 25}, "density_g_per_cm3": 1.436, "youngs_modulus_gpa": 95.622, "mean_coordination": 4.871, "mean_bond_length_angstrom": 1.736, "formation_energy_ev_per_atom": 0.237, "pressure_gpa": -4.426, "bulk_modulus_gpa": 46.329, "shear_modulus_gpa": 41.359, "failures": [], "structure_from_the_learned_potential": {"cubic_cell_side_angstrom": 10.708, "positions_angstrom": {"B": [[6.666, 9.541, 9.585], [5.698, 3.411, 9.463], [2.446, 2.768, 6.414], [6.003, 0.186, 1.539], [6.346, 8.45, 4.024], [7.937, 2.451, 7.513], [7.844, 3.458, 2.655], [4.608, 2.007, 6.66], [10.63, 6.587, 6.603], [9.99, 7.141, 10.103], [9.513, 5.093, 6.036], [7.681, 1.219, 6.404], [0.693, 1.589, 2.928], [8.851, 8.589, 7.995], [5.878, 8.134, 6.014], [6.644, 3.581, 8.108], [7.549, 6.803, 2.533], [5.799, 0.218, 4.529], [8.575, 7.667, 4.92], [9.385, 3.237, 1.81], [10.656, 2.874, 7.09], [9.113, 5.577, 7.743], [6.391, 6.0, 10.635], [7.596, 8.323, 6.715], [7.959, 0.062, 10.451], [7.877, 6.907, 7.81], [8.517, 10.699, 5.62], [6.356, 6.61, 8.905], [6.456, 2.443, 0.142], [7.317, 6.852, 6.021], [8.302, 1.55, 4.666], [6.772, 10.588, 5.911], [8.79, 4.465, 9.362], [10.264, 8.039, 5.457], [7.851, 5.18, 6.537], [8.241, 5.803, 4.956], [9.462, 8.826, 0.712], [7.802, 3.363, 0.84], [9.116, 9.152, 6.205], [9.91, 6.419, 4.941], [8.431, 9.29, 9.522], [9.605, 5.315, 0.108], [7.394, 7.901, 9.45], [7.623, 5.199, 3.383], [6.56, 1.791, 4.086], [7.116, 2.585, 5.643], [10.419, 8.34, 7.183], [6.242, 4.154, 2.621], [7.807, 6.693, 0.771], [9.275, 2.592, 3.585], [6.008, 5.859, 2.867], [7.585, 10.706, 4.095], [6.098, 6.845, 1.411], [10.057, 0.343, 2.063], [5.845, 1.418, 5.68], [6.854, 4.91, 9.304], [9.743, 7.066, 8.194], [5.875, 10.109, 3.105], [5.015, 9.3, 4.329], [7.855, 4.966, 0.043], [8.113, 1.86, 10.269], [8.723, 5.576, 1.981], [6.311, 4.2, 0.239], [5.36, 5.216, 1.305], [4.478, 2.979, 8.27], [6.709, 1.921, 9.116], [10.21, 5.65, 9.201]], "C": [[6.368, 9.469, 6.915], [0.167, 8.237, 0.2], [4.927, 6.925, 8.209], [10.449, 3.073, 4.632], [0.987, 2.379, 4.25], [6.592, 10.104, 0.36], [4.67, 1.419, 8.051], [1.348, 2.207, 7.364], [5.769, 0.734, 8.47], [9.994, 4.742, 1.524], [6.335, 2.6, 2.754], [6.168, 10.064, 8.227], [7.171, 3.774, 6.708], [10.257, 3.727, 5.843], [8.232, 9.552, 3.049], [4.778, 7.152, 6.677], [7.774, 8.154, 3.549], [8.565, 7.765, 10.557], [9.086, 9.796, 1.958], [9.507, 2.322, 8.063], [10.057, 1.915, 2.224], [5.836, 1.767, 1.489], [0.931, 0.164, 2.351], [2.18, 2.416, 4.906], [8.911, 2.859, 9.261], [3.799, 3.369, 6.901]], "H": [[4.182, 5.101, 1.197], [0.366, 8.531, 4.731], [6.873, 9.158, 0.822], [1.421, 0.185, 1.366], [10.587, 6.118, 4.009], [0.262, 4.966, 1.95], [0.82, 7.865, 0.995], [1.17, 1.14, 7.162], [9.666, 1.24, 8.153], [4.78, 6.19, 6.161], [5.247, 6.258, 3.698], [1.026, 6.175, 6.771], [3.788, 7.581, 6.488], [4.241, 6.116, 8.478], [1.326, 10.038, 2.93], [5.476, 7.847, 1.352], [4.739, 1.899, 1.482], [1.587, 2.274, 8.427], [0.777, 8.891, 10.278], [4.168, 4.208, 6.318], [3.868, 9.013, 4.303], [4.526, 7.818, 8.701], [3.012, 1.956, 4.366], [0.665, 8.919, 7.599], [0.605, 5.21, 9.049]]}}, "structure_relaxed_by_dft": {"cubic_cell_side_angstrom": 10.708, "positions_angstrom": {"B": [[6.643, 9.577, 9.589], [5.687, 3.454, 9.441], [2.488, 2.679, 6.388], [6.124, 0.205, 1.524], [6.31, 8.344, 4.055], [8.005, 2.34, 7.806], [7.956, 3.585, 2.772], [4.491, 1.965, 6.582], [10.629, 6.578, 6.607], [9.977, 7.198, 10.104], [9.536, 5.064, 6.034], [8.103, 1.29, 6.445], [0.647, 1.502, 2.939], [8.872, 8.62, 7.981], [5.832, 7.672, 5.754], [6.697, 3.52, 8.134], [7.526, 6.816, 2.569], [5.861, 0.176, 4.511], [8.586, 7.654, 4.942], [9.418, 3.242, 1.867], [0.024, 2.872, 7.137], [9.057, 5.564, 7.781], [6.376, 6.033, 10.63], [7.566, 8.372, 6.793], [7.983, 10.706, 10.507], [7.835, 6.886, 7.814], [8.645, 10.695, 5.636], [6.312, 6.612, 8.896], [6.473, 2.406, 0.115], [7.276, 6.849, 6.004], [8.374, 1.624, 4.69], [6.902, 10.698, 5.921], [8.798, 4.466, 9.393], [10.269, 8.013, 5.448], [7.89, 5.09, 6.536], [8.261, 5.773, 4.977], [9.395, 8.935, 0.639], [7.737, 3.354, 0.893], [9.16, 9.126, 6.228], [9.951, 6.387, 4.966], [8.421, 9.227, 9.559], [9.726, 5.184, 0.074], [7.314, 7.88, 9.482], [7.622, 5.233, 3.404], [6.658, 1.785, 4.056], [7.073, 2.442, 5.723], [10.427, 8.32, 7.21], [6.23, 4.135, 2.599], [7.774, 6.712, 0.816], [9.314, 2.719, 3.626], [5.999, 5.835, 2.87], [7.637, 0.065, 4.198], [6.077, 6.841, 1.429], [9.992, 0.349, 2.071], [5.646, 1.499, 5.474], [6.873, 4.929, 9.335], [9.713, 7.03, 8.17], [6.408, 10.092, 3.049], [5.086, 9.423, 4.044], [7.859, 4.984, 0.104], [8.117, 1.801, 10.255], [8.639, 5.503, 1.897], [6.267, 4.182, 0.244], [5.342, 5.217, 1.306], [4.44, 3.029, 8.221], [6.668, 1.932, 9.111], [10.224, 5.699, 9.231]], "C": [[6.594, 9.653, 7.037], [0.116, 8.35, 0.136], [4.869, 6.825, 8.151], [10.484, 3.054, 4.667], [0.943, 2.234, 4.29], [6.544, 10.057, 0.359], [4.565, 1.463, 8.005], [1.405, 2.135, 7.359], [5.699, 0.834, 8.454], [10.024, 4.723, 1.509], [6.304, 2.615, 2.724], [6.169, 10.174, 8.25], [7.167, 3.69, 6.753], [10.297, 3.706, 5.906], [8.061, 9.557, 2.994], [4.618, 7.477, 6.725], [7.786, 8.127, 3.571], [8.528, 7.73, 10.548], [8.987, 9.828, 1.914], [9.705, 2.299, 8.222], [10.023, 1.891, 2.25], [5.834, 1.755, 1.469], [0.877, 0.099, 2.292], [2.161, 2.261, 4.917], [8.975, 2.854, 9.313], [3.772, 3.424, 6.872]], "H": [[4.157, 5.119, 1.242], [0.386, 8.522, 4.754], [6.855, 9.121, 0.823], [1.272, 0.186, 1.269], [10.652, 6.067, 4.057], [0.246, 5.023, 1.992], [0.77, 8.05, 0.963], [1.113, 1.1, 7.099], [9.916, 1.233, 8.353], [3.941, 6.804, 6.169], [5.198, 6.182, 3.69], [1.019, 6.161, 6.805], [4.034, 8.394, 6.851], [4.382, 5.843, 8.14], [1.288, 9.929, 2.788], [5.422, 7.826, 1.364], [4.73, 1.841, 1.452], [1.664, 2.123, 8.425], [0.73, 8.946, 10.159], [4.115, 4.251, 6.246], [3.941, 9.2, 3.82], [4.269, 7.416, 8.857], [2.959, 1.736, 4.374], [0.691, 8.857, 7.64], [0.599, 5.229, 9.022]]}}, "run_times": ["melt and quenches on learned NEPs in LAMMPS, and an anneal on PET-MAD-S 1.6, 6 runs (115 to 118 atoms): 3,182 to 7,133 s each on 4 vCPUs (AMD EPYC, Intel Xeon).", "r²SCAN+rVV10 relaxation in VASP, 6 runs (115 to 118 atoms): 989 to 2,804 s each on 16 vCPUs (AMD EPYC, Intel Xeon).", "r²SCAN response to a field in VASP, 3 runs (115 to 118 atoms): 1,107 to 1,771 s each on 16 vCPUs (AMD EPYC, Intel Xeon).", "r²SCAN response to a field in VASP (again, by damped steps, as the Born charges had missed their sum rule), with no result: 8,828 s on 16 vCPUs (AMD EPYC).", "r²SCAN+rVV10 force constants in VASP, 3 runs (115 to 118 atoms): 470 to 1,118 s each on 16 vCPUs (AMD EPYC, Intel Xeon).", "r²SCAN+rVV10 elastic constants in VASP, 6 runs (115 to 118 atoms): 1,129 to 2,605 s each on 16 vCPUs (AMD EPYC, Intel Xeon).", "HSE06 levels in VASP, 4 runs (115 to 118 atoms): 66 to 97 s each on 16 vCPUs (AMD EPYC, Intel Xeon).", "r²SCAN optical spectrum in VASP, 4 runs (115 to 118 atoms): 299 to 570 s each on 16 vCPUs (AMD EPYC).", "r²SCAN response to a field in VASP (again, by damped steps, as the Born charges had missed their sum rule), 2 runs (115 to 118 atoms): 3,494 to 8,512 s each on 16 vCPUs (AMD EPYC, Intel Xeon).", "r²SCAN response to a field in VASP, with no result: 55 s on 16 vCPUs (Intel Xeon)."]}